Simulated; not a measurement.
{"formula": "LiNiH3", "space_group": "Pm-3m", "property": "plasma frequency and Fermi velocity", "method": {"name": "r²SCAN", "program": "The DFT code and BoltzTraP2 26.3.1", "known_error": "In our tests on 28 metals, its plasma frequencies missed the measured ones by 13% in the median and were mostly too high, most of all in the magnets Fe and FeSn, at 1.7 and 2.6 times the measured."}, "notes": ["BoltzTraP2 interpolated the bands from 231 irreducible k-points. The sums over the Fermi surface are at 300 K, without spin–orbit coupling. The plasma frequency is Drude's, unscreened. All electrons are taken to have one mean free path λ, which isn't calculated. Correlations that make electrons heavier are left out."], "values": {"plasma_frequency_eV": 6.29, "rms_fermi_velocity_1e5_m_per_s": 8.57, "resistivity_times_mean_free_path_1e-16_ohm_m2": 10.8}, "structure": {"cell": {"a": 3.216}, "sites": [["Li", "1a", 0, 0, 0], ["Ni", "1b", 0.5, 0.5, 0.5], ["H", "3c", 0, 0.5, 0.5]], "relaxed_in": "r²SCAN", "starting_structure": "a calculated one from the Materials Cloud three-dimensional crystals database, as copied in the data set Massive Atomic Diversity"}, "ground_state": {"method": "r²SCAN", "program": "dft", "energy_above_hull_meV_per_atom": 0, "magnetic_order": "none"}, "notes_on_the_results": {"notes": ["On their own k-mesh, these sums have 0.14 states per eV and atom at the Fermi level."]}, "run_times": {"this_property": ["r²SCAN single point with band energies, 3 runs (5 atoms, 1,372 k-points): from 4 s (bands at 320 k-points) to 7 s (bands at 231 k-points) on 4 vCPUs (AMD EPYC), summing to 17 s.", "BoltzTraP2, band interpolation and Boltzmann transport, 2 runs (5 atoms, 2 bands): 8 s (91 irreducible k-points) and 8 s (231 irreducible k-points) on 4 vCPUs (AMD EPYC).", "Together these used 2.2 vCPU-minutes."]}}